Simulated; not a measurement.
{"formula": "Pd2VSe6", "space_group": "C2/m", "property": "magnetic ground state among collinear orders", "method": {"name": "r²SCAN+rVV10", "program": "dft", "known_error": "On metals of V to Ni other than oxides and halides in our tests, it told rightly whether a magnet has a net moment or is an antiferromagnet in 82 of 96, made strong magnets' net moments 14% too large on average, and gave moments to 13 of 22 that have no magnetic order. Its competing phases and elements may have used any of our builds. Put on one zero, their energies agreed within 0.13 meV per atom in nine of ten, but about one magnetic run in fifty ended in another state."}, "notes": ["The moments are spins alone, and a site's is that within a sphere whose radius is about 0.4 of its atom's shortest bond.", "A label such as Se2 counts that element's sites, in the structure's order.", "The polarisation is averaged over about 0.1 eV.", "Moments that are too large can reverse the polarisation's sign, as they do in iron.", "In our tests, without rVV10, r²SCAN made most magnetic metals' net moments too large, a few by over half. A weak moment can be several times too large, and even a large one may not be real.", "Without a U, r²SCAN+rVV10 can turn an insulating sulfide or selenide with moments into a metal, as r²SCAN did GaV₄S₈ in our tests, though most such metals had no gap in HSE06 either."], "caution": "Some of these results are doubtful; see the notes after them.", "values": {"magnetic_order": "ferromagnetic", "kind_of_order_is_decided_in_this_method": false, "net_moment_μB_per_formula_unit": 1.59, "magnetisation_T": 0.1, "site_moments_μB": {"Pd": 0.04, "V": 1.55, "Se2": -0.04, "Se3": -0.1}, "spin_polarisation_at_fermi_level_percent": 57, "list_of_orders": [{"order": "parallel spins", "energy_meV_per_magnetic_atom": 0}, {"order": "spins opposed in none of the V–V pairs at 3.64 Å, all at 6.47 Å and none at 8.23 Å", "energy_meV_per_magnetic_atom": 1.3}, {"order": "spins opposed in none of the V–V pairs at 3.64 Å, all at 6.47 Å and all at 8.23 Å", "energy_meV_per_magnetic_atom": 7.6}, {"order": "spins opposed in none of the V–V pairs at 3.64 Å, half at 6.47 Å and all at 8.23 Å", "energy_meV_per_magnetic_atom": 12.6}, {"order": "spins opposed in all of the V–V pairs at 3.64 Å, half at 6.47 Å and none at 8.23 Å", "energy_meV_per_magnetic_atom": 43}]}, "structure": {"cell": {"a": 12.4, "b": 3.643, "c": 8.234, "beta": 98.16}, "sites": [["Pd", "4i", 0.332, 0, 0.6713], ["V", "2a", 0, 0, 0], ["Se", "4i", 0.1395, 0, 0.5265], ["Se", "4i", 0.1975, 0, 0.1289], ["Se", "4i", 0.4703, 0, 0.2014]], "relaxed_in": "r²SCAN+rVV10", "starting_structure": "a calculated one from the Alexandria database"}, "ground_state": {"method": "r²SCAN+rVV10", "program": "dft", "energy_above_hull_meV_per_atom": 41}, "notes_on_the_results": {"notes": ["By their coarse meshes of k-points, the list's energies can be several meV off.", "The magnetic order is undecided, since the lowest states are too close to rank with confidence. One of them has opposed spins and no net moment, and the values are for another.", "This is the lowest state found from ten collinear starts. The list's distances and energies, per V, are from rougher runs with fewer k-points, on the structure relaxed from parallel spins. With the two compared states relaxed and with the full k-points, the best other state lies 2.9 meV per V higher. The list leaves out further states, from +20 up."]}}